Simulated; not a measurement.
{"formula": "Ga3AlP4", "space_group": "P-43m", "property": "a dopant's or impurity's charge states, levels and formation energy", "of": {"defect": "Sr on Ga's site"}, "series": ["Guests on Ga's site in Ga3AlP4 (P-43m)", "Sr on Ga's site in different crystals"], "results": {"r²SCAN": {"method": {"name": "r²SCAN supercell at one k-point, searched from several starting structures in PBEsol, corrected for its size, and set against HSE06's band edges, with the energies of the states that are stable or nearly so from a larger supercell of 96 atoms", "program": "VASP 6.6.1 for the supercells and the alignment of the band edges, and our DFT code for the host's permittivities, gap in HSE06 and competing phases, with our own scripts for the search, the relaxations and the size correction", "known_error": "As it's run here, 23 levels of single acceptors were 0.20 eV from measured ones on average, or 48% of their mean depth, and mostly too deep. It gave no value for 1 more, which may be the harder ones. The tests of the method as it's run here weren't blind: the calculation, and our rules for which values count, were refined after results on those cases had been seen, though nothing was fitted to them. With earlier builds and no larger supercell, a blind test missed our pass mark on 15 acceptors, whose depths were 0.20 eV from measured ones on average (75% of the mean depth), and mostly too large. Formation energies were checked only for 8 interstitial 3d metals in Si, and were 0.43 eV (16%) from measured ones on average, and mostly too low.", "formation_energies": "They are VASP's, all shifted by under 0.01 eV, which is our DFT code's difference from it on single points at a charge of −1, each with its own elements. That is because VASP's PAW files here are lighter."}, "values": {"host_band_gap_in_HSE06_eV": 2.29, "stable_charges": [1, 0, -1], "transition_levels": [{"charges": "+1/0", "above_valence_band_eV": 0.04, "below_conduction_band_eV": 2.25}, {"charges": "0/-1", "above_valence_band_eV": 0.68, "below_conduction_band_eV": 1.61}], "formation_energy_with_fermi_level_at_valence_band_top_eV": {"+1": 3.46, "0": 3.5, "-1": 4.17}, "formation_energy_with_fermi_level_in_mid_gap_eV": 3.03, "growth_for_these_energies": {"favours_the_defect": "most", "chemical_potentials_from_elements_at_0_K_eV": {"Sr": -2.39, "Ga": -0.81}, "in_equilibrium_with": ["solid GaP from the Materials Project", "solid AlP from the Materials Project", "solid SrP₃ from the Materials Project", "solid Sr₃Al₂P₄ from the Materials Project"]}, "unpaired_electrons": {"+1": 2, "0": 1, "-1": 0}}, "bader_charges": {"method": "Bader's partition of r²SCAN's density in our DFT code, on VASP's structures and spins, in units of e. They are usually much smaller than formal charges.", "by_the_cell's_charge": {"+1": {"guest": 1.44, "atom_that_it_replaces": 0.92, "nearest_neighbours": [{"element": "P", "count": 4, "mean_charge": -1.29, "in_the_perfect_crystal": -1.24}]}, "0": {"guest": 1.41, "atom_that_it_replaces": 0.92, "nearest_neighbours": [{"element": "P", "count": 4, "mean_charge": -1.37, "in_the_perfect_crystal": -1.24}]}, "−1": {"guest": 1.4, "atom_that_it_replaces": 0.92, "nearest_neighbours": [{"element": "P", "count": 4, "mean_charge": -1.49, "in_the_perfect_crystal": -1.24}]}}}, "second_code": {"method": "Our DFT code repeated the stable states in r²SCAN as single points on VASP's structures and spins, with its own PAW files and its own energies of the elements. It then searched each for a lower electronic state, with the spin free and the atoms held. The structures, the band edges, any change in a larger supercell and any hydrogen-like estimate are taken from the first calculation, so those aren't checked.", "levels_above_valence_band": {"(+1/0)": {"VASP_eV": 0.04, "dft_eV": 0.03, "difference_as_percent_of_the_gap": -0.4}, "(0/−1)": {"VASP_eV": 0.68, "dft_eV": 0.67, "difference_as_percent_of_the_gap": -0.3}}, "formation_energy_from_the_elements_in_mid_gap": {"VASP_eV": 1.45, "dft_eV": 1.46, "difference_as_percent": 0.3}, "search_by_charge": {"+1": "It found no state more than 0.05 eV lower.", "0": "It found no state more than 0.05 eV lower.", "−1": "It found no state more than 0.05 eV lower."}}, "g0w0": {"method": "Our DFT code ran G₀W₀ from r²SCAN, without spin–orbit coupling, on the host's own cell, with a k-mesh of 3×3×3, and on the defect's closed shells, with the supercell's 48 sites and one k-point. A closed shell's quasiparticle gives the level with the atoms held, and our own code corrects that for the cell's size, taking its charge as a point. VASP's energy of the relaxation that follows is added where an electron leaves, and subtracted where one arrives. A level that takes several electrons at once is the mean of its steps. These levels weren't converged in the cell's size or checked against measurements, and a d or f level can depend strongly on the functional from which G₀W₀ starts.", "host's_gap_eV": 2.5, "levels": {"(0/−1)": {"r²SCAN's_level_as_percent_of_HSE06's_gap": 30, "G₀W₀'s_level_above_its_valence_band_eV": 0.65, "as_percent_of_its_gap": 26, "steps": [{"from_charge": -1, "to_charge": 0, "G₀W₀'s_level_with_the_atoms_held_eV": 0.32, "r²SCAN's_relaxation_energy_eV": 0.21, "change_in_a_larger_supercell_eV": 0.12}]}}}}, "HSE06": {"method": {"name": "HSE06 supercell at one k-point, with the atoms relaxed from where r²SCAN left them after a search in PBEsol, and corrected for its size, with r²SCAN's changes of energy in a larger supercell of 96 atoms", "program": "Our DFT code, after the semilocal runs in VASP 6.6.1, with our own scripts for the search, the relaxations and the size correction", "known_error": "As it's run here, 22 levels of single acceptors were 0.12 eV from measured ones on average, or 29% of their mean depth. It gave no value for 2 more, which may be the harder ones. The tests of the method as it's run here weren't blind: the calculation, and our rules for which values count, were refined after results on those cases had been seen, though nothing was fitted to them."}, "values": {"host_band_gap_eV": 2.29, "stable_charges": [0, -1], "transition_levels": [{"charges": "0/-1", "above_valence_band_eV": 0.58, "below_conduction_band_eV": 1.7}]}}, "DD-RSH-CAM": {"method": {"name": "DD-RSH-CAM supercell at one k-point, with the atoms relaxed from where r²SCAN left them after a search in PBEsol, and corrected for its size, with r²SCAN's changes of energy in a larger supercell of 96 atoms", "program": "Our DFT code, after the semilocal runs in VASP 6.6.1, with our own scripts for the search, the relaxations and the size correction", "known_error": "As it's run here, 20 levels of single acceptors were 0.53 eV from measured ones on average, or 122% of their mean depth, and mostly too deep. We count that as a miss. It gave no value for 4 more, which may be the harder ones. The tests of the method as it's run here weren't blind: the calculation, and our rules for which values count, were refined after results on those cases had been seen, though nothing was fitted to them."}, "values": {"host_band_gap_eV": 2.37, "stable_charges": [1, 0, -1], "transition_levels": [{"charges": "+1/0", "above_valence_band_eV": 0.07, "below_conduction_band_eV": 2.31}, {"charges": "0/-1", "above_valence_band_eV": 0.7, "below_conduction_band_eV": 1.67}]}}}, "formation_energy_from_the_elements_in_mid_gap": {"about": "The guest comes from its element at 0 K, and any atom that it replaces returns to its own, so no compound limits their chemical potentials. The Fermi level is in the middle of HSE06's gap, and each method has its own lowest charge there. The elements have r²SCAN's structures and magnetic orders in each method, but for weak moments and moves worth under 0.05 eV, and any change that r²SCAN found in a larger supercell is added in each. Unless it's noted otherwise, the r²SCAN and rev-vdW-DF2 values are VASP's, shifted by our DFT code's difference from it on single points in r²SCAN. The HSE06 value comes from the same code and supercells as its levels, with no dispersion forces. The rev-vdW-DF2 value comes from single points in VASP on r²SCAN's structures and spins, at each charge within 0.5 eV of the lowest in r²SCAN. HSE06's and rev-vdW-DF2's formation energies haven't been checked against measurements.", "r²SCAN": {"program": "VASP, shifted towards our DFT code", "charge": -1, "energy_eV": 1.46}, "HSE06": {"program": "our DFT code", "charge": -1, "energy_eV": 1.62, "by_charge_with_fermi_level_at_valence_band_top_eV": {"0": 2.18, "−1": 2.76}}, "rev-vdW-DF2": {"program": "VASP, shifted towards our DFT code", "charge": -1, "energy_eV": 1.44}, "agreement": {"on_the_sign": "they agree", "spread_eV": 0.18, "spread_as_percent_of_the_mean_size": 12}}, "explaining_quantities": {"about": "These are for the first supercell, and the charges that came out stable, except those whose energy is only an estimate. Each functional relaxes from the last one's structure, and stops once it's predicted to gain under 8 meV more (16 in r²SCAN, after its first step), so distances may be a few hundredths of an Å off its own minimum, or still the last one's. One k-point can split bonds that should be equal, by as much as 6% for a soft centre in a narrow gap, and so a splitting of that size doesn't show a real distortion. A guest's move off its site may be false too. Orbitals are Kohn–Sham ones at the supercell's one k-point, which misses the band edges, and count from that functional's own valence-band top with no correction for the cell's charge, so they aren't transition levels. The nearest atoms needn't all be bonded.", "host_band_edges_on_r²SCAN's_structure_with_the_mean_potentials_aligned": {"r²SCAN": {"valence_band_top_eV": 0.0, "conduction_band_bottom_eV": 1.89}, "HSE06": {"valence_band_top_eV": -0.26, "conduction_band_bottom_eV": 2.03}}, "host_static_permittivity_in_r²SCAN_principal_values": [10.9, 10.9, 10.9], "r²SCAN": {"moments_and_shares": "within VASP's atomic spheres", "nearest_atoms_of_the_replaced_atom_Å": {"P": [2.36, 2.36, 2.36, 2.36]}, "by_charge": {"+1": {"nearest_atoms_Å": {"P": [2.83, 2.83, 2.85, 2.85]}, "guest_off_its_site_Å": 0.52, "largest_move_of_a_host_atom_Å": 0.73, "the_cell's_moment_μB": 2, "moment_on_the_guest_μB": 0.13, "highest_filled_orbital": {"eV": -0.43, "percent_on_the_guest": 7}, "lowest_empty_orbital": {"eV": 0.11, "percent_on_the_guest": 14}}, "0": {"nearest_atoms_Å": {"P": [2.75, 2.76, 2.88, 2.88]}, "guest_off_its_site_Å": 0.63, "largest_move_of_a_host_atom_Å": 0.77, "the_cell's_moment_μB": 1, "moment_on_the_guest_μB": 0.04, "highest_filled_orbital": {"eV": -0.15, "percent_on_the_guest": 7}, "lowest_empty_orbital": {"eV": 0.36, "percent_on_the_guest": 8}}, "-1": {"nearest_atoms_Å": {"P": [2.77, 2.77, 2.79, 2.8]}, "guest_off_its_site_Å": 0.12, "largest_move_of_a_host_atom_Å": 0.48, "the_cell's_moment_μB": 0, "highest_filled_orbital": {"eV": 0.05, "percent_on_the_guest": 11}, "lowest_empty_orbital": {"eV": 2.18, "percent_on_the_guest": 2}}}}, "HSE06": {"moments_and_shares": "Hirshfeld's and Voronoi's, in our DFT code", "nearest_atoms_of_the_replaced_atom_Å": {"P": [2.36, 2.36, 2.36, 2.36]}, "by_charge": {"0": {"nearest_atoms_Å": {"P": [2.77, 2.79, 2.79, 2.79]}, "guest_off_its_site_Å": 0.42, "largest_move_of_a_host_atom_Å": 0.83, "the_cell's_moment_μB": 1, "moment_on_the_guest_μB": 0.08, "highest_filled_orbital": {"eV": -0.23, "percent_on_the_guest": 6}, "lowest_empty_orbital": {"eV": 0.68, "percent_on_the_guest": 7}}, "-1": {"nearest_atoms_Å": {"P": [2.75, 2.76, 2.77, 2.77]}, "guest_off_its_site_Å": 0.12, "largest_move_of_a_host_atom_Å": 0.46, "the_cell's_moment_μB": 0, "highest_filled_orbital": {"eV": -0.04, "percent_on_the_guest": 7}, "lowest_empty_orbital": {"eV": 2.6, "percent_on_the_guest": 2}}}}, "DD-RSH-CAM": {"moments_and_shares": "Hirshfeld's and Voronoi's, in our DFT code", "nearest_atoms_of_the_replaced_atom_Å": {"P": [2.37, 2.37, 2.37, 2.37]}, "by_charge": {"+1": {"nearest_atoms_Å": {"P": [2.81, 2.81, 2.83, 2.83]}, "guest_off_its_site_Å": 0.56, "largest_move_of_a_host_atom_Å": 0.72, "the_cell's_moment_μB": 2, "moment_on_the_guest_μB": 0.18, "highest_filled_orbital": {"eV": -0.48, "percent_on_the_guest": 4}, "lowest_empty_orbital": {"eV": 0.62, "percent_on_the_guest": 9}}, "0": {"nearest_atoms_Å": {"P": [2.76, 2.77, 2.77, 2.78]}, "guest_off_its_site_Å": 0.44, "largest_move_of_a_host_atom_Å": 0.83, "the_cell's_moment_μB": 1, "moment_on_the_guest_μB": 0.08, "highest_filled_orbital": {"eV": -0.22, "percent_on_the_guest": 7}, "lowest_empty_orbital": {"eV": 0.84, "percent_on_the_guest": 7}}, "-1": {"nearest_atoms_Å": {"P": [2.76, 2.76, 2.77, 2.78]}, "guest_off_its_site_Å": 0.12, "largest_move_of_a_host_atom_Å": 0.46, "the_cell's_moment_μB": 0, "highest_filled_orbital": {"eV": 0.0, "percent_on_the_guest": 7}, "lowest_empty_orbital": {"eV": 2.72, "percent_on_the_guest": 2}}}}}, "structure": {"host": {"relaxed_in": "r²SCAN", "relaxed_by": "our DFT code", "cell": {"a": 5.459}, "sites": [["Ga", "3c", 0, 0.5, 0.5], ["Al", "1a", 0, 0, 0], ["P", "4e", 0.25, 0.25, 0.25]], "starting_structure": "an ordered model of a disordered alloy, made by putting other elements into a structure from the Materials Project or the Crystallography Open Database and relaxing it with the learned potential PET-OMat"}, "defect_in_r²SCAN": {"supercell_vectors_Å": [[-5.459, -5.459, 5.459], [-5.459, 5.459, 5.459], [-5.459, 0.0, -10.919]], "the_16_nearest_atoms_from_the_guest_by_charge_Å": {"+1": [["P", 1.81, 1.22, 1.8], ["P", -1.78, 1.21, -1.83], ["P", -1.43, -2.01, 1.42], ["P", 1.44, -2.0, -1.45], ["Ga", -2.84, 2.28, 0.0], ["Al", -0.01, 2.3, 2.84], ["Ga", 2.86, 2.28, -0.04], ["Al", 0.04, 2.29, -2.87], ["Ga", -2.73, -0.6, 2.71], ["Ga", 2.76, -0.6, -2.74], ["P", -1.32, 3.54, 1.32], ["P", 1.35, 3.54, -1.35], ["Ga", 2.83, -0.62, 2.81], ["Ga", -2.81, -0.62, -2.84], ["Al", -0.01, -3.29, 2.72], ["Ga", -2.72, -3.3, 0.0]], "0": [["P", 1.03, -1.81, -1.8], ["P", 1.12, 1.78, 1.79], ["P", -2.05, 1.38, -1.49], ["P", -2.05, -1.51, 1.36], ["Ga", 2.18, -0.06, 2.81], ["Ga", 2.19, 2.81, -0.05], ["Ga", 2.16, -0.07, -2.87], ["Ga", 2.15, -2.88, -0.06], ["P", 3.43, 1.28, -1.36], ["P", 3.43, -1.41, 1.31], ["Al", -0.67, 2.7, -2.8], ["Al", -0.69, -2.81, 2.71], ["Al", -0.69, 2.8, 2.79], ["Al", -0.68, -2.9, -2.89], ["Ga", -3.36, -0.09, 2.64], ["Ga", -3.37, 2.67, -0.1]], "-1": [["P", 1.65, 1.53, 1.62], ["P", -1.6, 1.52, -1.68], ["P", -1.55, -1.74, 1.54], ["P", 1.55, -1.71, -1.58], ["Ga", -2.77, 2.67, -0.06], ["Al", 0.04, 2.69, 2.77], ["Ga", -2.76, -0.16, 2.72], ["Ga", 2.81, 2.68, -0.01], ["Al", 0.0, 2.68, -2.83], ["Ga", 2.79, -0.16, -2.77], ["Ga", 2.81, -0.11, 2.77], ["Ga", -2.77, -0.11, -2.83], ["Al", 0.0, -2.92, 2.76], ["Ga", -2.76, -2.92, -0.01], ["Ga", 2.79, -2.91, -0.05], ["Al", 0.03, -2.91, -2.81]]}}}, "notes": {"on all the methods": ["Charges from +1 to −1 were calculated, in a supercell of 48 atoms whose images lie 9.5 Å apart. There, at one mean-value k-point, away from Γ, VASP relaxed 35 defect structures with PBEsol, and then, with r²SCAN, the best at each charge that the defect held. A relaxation stops, often at its first step in the second functional, once it is predicted to gain under 4 meV more in the first or 8 meV in the second (16 after its first step), and that gain is counted. One that runs out of steps may have up to 50 meV left. The size correction (after Kumagai and Oba) uses a static permittivity of 10.9. Of the structures in PBEsol, 20 began from random distortions, at charges of +1, 0 and −1. Where PBEsol left other forms near the best there, the lowest few were relaxed in r²SCAN too. Last, four in PBEsol began from the best structure of a nearby charge. That stage found no clearly lower state that is counted. Since the first supercell's size can decide between close structures, four more of them, at charges of +1, 0 and −1, were relaxed in r²SCAN in a larger one too. No clearly lower state came of that.", "Only the nearest neighbours are listed, so longer bonds may be left out.", "Every value leaves out spin–orbit coupling, which in r²SCAN narrows the host's gap by 0.02 eV (1%).", "The host was relaxed with its symmetry kept. On a coarser k-mesh that both codes took, VASP's gap with the supercell's PAW files differs from our DFT code's in HSE06 by +0.000 eV (+0.0%), and in DD-RSH-CAM by +0.007 eV (+0.3%).", "DD-RSH-CAM's share of exact exchange comes from the electronic permittivity in r²SCAN, and wasn't made self-consistent. Fitted to the screening in the random-phase approximation on r²SCAN's bands, its inverse range is 1.25 Å⁻¹.", "The search can still miss a lower structure. In 91 settled defects of a random sample, twelve further random starting structures at each charge that they held lowered the least energy at some Fermi level by over 0.1 eV in 11, in r²SCAN's first supercell. The median of those falls was 0.4 eV (17% of the gap), and the largest 1.9 eV. Counting unstable charges too, 27 of 424 states fell by over 0.1 eV. This record's values include no such further random structures.", "To scale any error here, 0.1 eV is 4.4% of this crystal's gap in HSE06. The tests and other runs of ours that the methods' notes cite mostly used earlier builds of the programs."], "on r²SCAN": ["Aligned by the mean electrostatic potential, HSE06's valence-band top lies 0.26 eV below r²SCAN's, and its conduction-band bottom 0.14 eV above r²SCAN's, whose gap is 1.89 eV with the supercell's settings. Unless it is said below, a deep level stays put while those edges move, so its depth changes by that edge's shift.", "With r²SCAN, VASP also relaxed the states that are stable or nearly so in a larger supercell, of 96 atoms whose images lie 13.4 Å apart, and corrected them likewise. That changed their energies by +0.11 eV at +1, +0.04 eV at 0, +0.10 eV at 0 with the hole trapped and +0.16 eV at −1. The results include those changes, while the structures and the relaxation that follows a capture are the first cell's. Any other charge takes the change of the nearest one that was repeated without a trapped carrier. Counting from the valence-band top, the first cell alone gave (+1/0) unsettled at 0.09 eV; (0/−1) at 0.57 eV. A still larger cell might move (0/−1) and the formation energy by up to as much again, either way.", "At a charge of −1, it has 4 P at 2.78 Å, where Ga had 4 P at 2.36 Å. At a charge of 0, with one unpaired electron and 57% of the atoms' spin on two P, it has 4 P at 2.75 to 2.88 Å, where Ga had 4 P at 2.36 Å, and lies 0.6 Å off the site, and 2 P atoms have moved 0.6 to 0.8 Å away from the defect's site. At a charge of +1, with two unpaired electrons and 61% of the atoms' spin on two P and one Sr, it has 4 P at 2.83 to 2.85 Å, where Ga had 4 P at 2.36 Å, and lies 0.5 Å off the site, and 2 P atoms have moved 0.7 Å away from the defect's site.", "These energies put the crystal 3 meV per atom above its competing phases of other formulas, which is within the functional's error, so it is taken as level with them, which narrows the chemical potentials' range or fixes them.", "Of that relaxation, 0.04 eV is the correction for the cell's size, mostly for the ions' polarisation beyond it. The motion and its forces are only those within the cell. By the forces that set off that motion, the phonons' mean energy is 20 meV. That makes the band 0.17 eV wide at half its height in the cold, and 0.28 eV at 300 K. The two states' parabolas cross 1.7 eV up, which is the classical barrier to capture without light. Any error in HSE06's gap passes into these energies. Stiff modes rule the phonons' mean energy, and far softer ones the atoms' motion, so that Huang–Rhys factor can't be trusted. In our tests of an earlier version of this method in GaN, emission peaks were 0.15 to 0.9 eV too low, or 4 to 26% of its gap.", "The supercell's shape and volume were held, and the strain around this Sr reaches its images, so the formation energies may be too high or too low.", "The level (+1/0) lies inside r²SCAN's own valence band, and would leave the gap if it moved with that edge to HSE06's. The level (+1/0) lies so near the valence-band top that the charge +1 may not be stable.", "The chemical potentials rest on energies at 0 K in r²SCAN, by our DFT code, of the elements, the host and any competing phases, each relaxed within its symmetry and searched for lower magnetic states in small cells. Those phases were picked from lists of known and predicted crystals by earlier calculations and learned potentials' estimates, so one may have been missed. Unmeasured cells that seem to be only the host with a little of the guest weren't counted."], "on HSE06": ["Our DFT code then relaxed the perfect cell and four of the defect's structures in HSE06, on the same lattice. The perfect cell's atoms hardly moved. The valence-band top and the gap of 2.29 eV are HSE06's by our DFT code for the crystal's own cell, whose atoms were relaxed likewise, but on a k-mesh and with its symmetry kept. That hardly changed the gap.", "At each structure's end our DFT code searched for a lower electronic state, with the net spin free. The atoms were held in that search, so it can miss a state that is lower only once they have moved. For the states that count it found none more than 0.03 eV lower.", "With r²SCAN, VASP also relaxed the states that are stable or nearly so in a larger supercell, of 96 atoms whose images lie 13.4 Å apart, and corrected them likewise. That changed their energies by +0.11 eV at +1, +0.04 eV at 0 and +0.16 eV at −1. HSE06 wasn't run in that cell, and its energies at those charges are given the same changes. A still larger cell might move a level by up to as much again, either way. Any other charge takes the change of the nearest one that was repeated without a trapped carrier. Where its own hole is spread and not trapped, that state takes the change of the one without it.", "As the Fermi level rises through the gap, the defect's charge goes from 0 to −1. (0/−1) lies 0.58 eV above the valence-band top and 1.70 eV below the conduction-band bottom. No positive state was found to be stable in the gap (though the crossing (+1/0) lies only 0.03 eV inside the valence band).", "Counting from the valence-band top, the study from r²SCAN's energies, in the same gap, has (+1/0) at 0.04 eV; (0/−1) at 0.68 eV.", "At a charge of −1, it has 4 P at 2.76 Å, where Ga had 4 P at 2.36 Å. At a charge of 0, with one unpaired electron and 49% of the atoms' spin on one P, it has 4 P at 2.78 Å, where Ga had 4 P at 2.36 Å, and lies 0.4 Å off the site, and one P atom has moved 0.8 Å away from the defect's site.", "The defect's own relaxation in HSE06 gained 0.01 eV at +1, 0.02 eV at 0 and 0.01 eV at −1.", "At a charge of 0 the defect can capture an electron from the conduction-band bottom, which frees 1.70 eV. Of that relaxation, 0.02 eV is the correction for the cell's size, mostly for the ions' polarisation beyond it. The motion and its forces are only those within the cell. By the forces that set off that motion, the phonons' mean energy is 31 meV. That makes the band 0.17 eV wide at half its height in the cold, and 0.24 eV at 300 K. The two states' parabolas cross 3.2 eV up, which is the classical barrier to capture without light. Any error in HSE06's gap passes into these energies. Stiff modes rule the phonons' mean energy, and far softer ones the atoms' motion, so that Huang–Rhys factor can't be trusted. This hybrid's light, as it's calculated here, wasn't checked against measurement.", "The search can miss holes that are trapped on separate anions, and the hybrid was given a further start for them only where its notes say so, on one choice of atoms. So a state with several holes may lie lower than any here, by some tenths of an eV or more, which would move or add levels on the valence band's side."], "on DD-RSH-CAM": ["Our DFT code then relaxed the perfect cell and four of the defect's structures in DD-RSH-CAM, on the same lattice. The perfect cell's atoms moved by up to 0.01 Å, which gained 0.01 eV, and the defect's structures were given the same moves beforehand. The valence-band top and the gap of 2.38 eV are DD-RSH-CAM's by our DFT code for the crystal's own cell, whose atoms were relaxed likewise, but on a k-mesh and with its symmetry kept. That widened the gap by 0.01 eV. DD-RSH-CAM's share of exact exchange falls from 100% at short range to 11% at long range, which is the inverse of the crystal's electronic permittivity, and is half way between at 0.4 Å.", "At each structure's end our DFT code searched for a lower electronic state, with the net spin free. The atoms were held in that search, so it can miss a state that is lower only once they have moved. For the states that count it found none more than 0.03 eV lower.", "With r²SCAN, VASP also relaxed the states that are stable or nearly so in a larger supercell, of 96 atoms whose images lie 13.4 Å apart, and corrected them likewise. That changed their energies by +0.11 eV at +1, +0.04 eV at 0 and +0.16 eV at −1. DD-RSH-CAM wasn't run in that cell, and its energies at those charges are given the same changes. A still larger cell might move a level by up to as much again, either way. Any other charge takes the change of the nearest one that was repeated without a trapped carrier. Where its own hole is spread and not trapped, that state takes the change of the one without it.", "Counting from the valence-band top, the study from r²SCAN's energies, in HSE06's gap of 2.3 eV, has (+1/0) at 0.04 eV; (0/−1) at 0.68 eV.", "At a charge of −1, it has 4 P at 2.76 Å, where Ga had 4 P at 2.37 Å. At a charge of 0, with one unpaired electron and 48% of the atoms' spin on one P, it has 4 P at 2.77 Å, where Ga had 4 P at 2.37 Å, and lies 0.4 Å off the site, and one P atom has moved 0.8 Å away from the defect's site. At a charge of +1, with two unpaired electrons and 51% of the atoms' spin on two P, it has 4 P at 2.81 to 2.83 Å, where Ga had 4 P at 2.37 Å, and lies 0.6 Å off the site, and 2 P atoms have moved 0.7 Å away from the defect's site.", "The defect's own relaxation in DD-RSH-CAM gained 0.02 eV at +1, 0.03 eV at 0 and 0.01 eV at −1.", "The atoms then move, by 4.5 amu^½ Å in mass-weighted distance, and give 0.17 eV to phonons, so the emission peaks at 1.50 eV. Of that relaxation, 0.02 eV is the correction for the cell's size, mostly for the ions' polarisation beyond it. The motion and its forces are only those within the cell. By the forces that set off that motion, the phonons' mean energy is 31 meV. That makes the band 0.17 eV wide at half its height in the cold, and 0.23 eV at 300 K. The two states' parabolas cross 3.3 eV up, which is the classical barrier to capture without light. Any error in DD-RSH-CAM's gap passes into these energies. Stiff modes rule the phonons' mean energy, and far softer ones the atoms' motion, so that Huang–Rhys factor can't be trusted. This hybrid's light, as it's calculated here, wasn't checked against measurement.", "The level (+1/0) lies so near the valence-band top that the charge +1 may not be stable.", "The search can miss holes that are trapped on separate anions, and the hybrid was given a further start for them only where its notes say so, on one choice of atoms. So a state with several holes may lie lower than any here, by some tenths of an eV or more, which would move or add levels on the valence band's side."]}, "run_times": ["HSE06 single point, with a search for lower states, in our DFT code, 2 runs (48 atoms): 52 to 96 s each on 8 vCPUs (AMD EPYC, Intel Xeon).", "HSE06 relaxation, with a search for lower states, in our DFT code, 5 runs (48 atoms): 35 to 309 s each on 8 vCPUs (AMD EPYC).", "HSE06 band edges of the host in our DFT code (8 atoms): 6 s on 16 vCPUs (AMD EPYC).", "HSE06 relaxation of the host's own cell in our DFT code (8 atoms): 9 s on 8 vCPUs (AMD EPYC).", "HSE06 band edges of the host in our DFT code (8 atoms): 7 s on 8 vCPUs (AMD EPYC).", "DD-RSH-CAM single point, with a search for lower states, in our DFT code, 2 runs (48 atoms): 52 to 88 s each on 8 vCPUs (AMD EPYC).", "DD-RSH-CAM relaxation, with a search for lower states, in our DFT code, 5 runs (48 atoms): 55 to 1,198 s each on 8 vCPUs (AMD EPYC, Intel Xeon).", "DD-RSH-CAM band edges of the host in our DFT code (8 atoms): 7 s on 16 vCPUs (AMD EPYC).", "DD-RSH-CAM relaxation of the host's own cell in our DFT code (8 atoms): 35 s on 8 vCPUs (Intel Xeon).", "DD-RSH-CAM band edges of the host in our DFT code (8 atoms): 15 s on 8 vCPUs (AMD EPYC).", "HSE06 single point of a reference in our DFT code, 2 runs (1 to 4 atoms): 14 to 23 s each on 8 vCPUs (AMD EPYC, Intel Xeon).", "r²SCAN single point, with a search for lower states, in our DFT code, 4 runs (48 atoms): 20 to 131 s each on 8 vCPUs (AMD EPYC, Intel Xeon).", "r²SCAN single point of a reference in our DFT code, 2 runs (1 to 4 atoms): 6 s each on 8 vCPUs (AMD EPYC, Intel Xeon).", "G₀W₀ of the host in our DFT code (8 atoms): 8 s on 16 vCPUs (AMD EPYC).", "G₀W₀ of a doped supercell in our DFT code (48 atoms): 139 s on 16 vCPUs (AMD EPYC)."]}